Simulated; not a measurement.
{"formula": "Nb3Fe8In", "space_group": "P3m1", "property": "plasma frequency and Fermi velocity", "method": {"name": "r²SCAN", "program": "The DFT code and BoltzTraP2 26.3.1", "known_error": "In our tests on 28 metals, its plasma frequencies missed the measured ones by 13% in the median and were mostly too high, most of all in the magnets Fe and FeSn, at 1.7 and 2.6 times the measured."}, "notes": ["BoltzTraP2 interpolated the bands from 348 irreducible k-points. The sums over the Fermi surface are at 300 K, without spin–orbit coupling. The plasma frequency is Drude's, unscreened. All electrons are taken to have one mean free path λ, which isn't calculated. Correlations that make electrons heavier are left out.", "These are the figures of the magnetic order that is given, and can change much with that order.", "The remaining notes are on the crystal's structure and ground state.", "r²SCAN puts the magnetic metals Cr, Fe and Co too low in energy beside many of their compounds, so one that has been made can seem unstable, most of all where that element is among its competing phases.", "r²SCAN can give a metal moments that are too large, or that the real one lacks, and can choose the wrong order."], "structure": {"cell": {"a": 4.903, "c": 7.975}, "sites": [["Nb", "1a", 0, 0, 0], ["Nb", "1a", 0, 0, 0.3797], ["Nb", "1b", "1/3", "2/3", 0.4935], ["Fe", "1c", "2/3", "1/3", 0.4366], ["Fe", "1c", "2/3", "1/3", 0.9362], ["Fe", "3d", 0.498, 0.502, 0.19], ["Fe", "3d", 0.8347, 0.1653, 0.6838], ["In", "1b", "1/3", "2/3", 0.8741]], "relaxed_in": "r²SCAN", "starting_structure": "a calculated one from the Alexandria database"}, "values": {"plasma_frequency_eV": 1.93, "rms_fermi_velocity_1e5_m_per_s": 1.57, "resistivity_times_mean_free_path_1e-16_ohm_m2": 22.9, "lowest_plasma_frequency_eV": 1.9, "highest_plasma_frequency_eV": 1.98, "resistivity_times_mean_free_path_along_best_axis_1e-16_ohm_m2": 21.4, "resistivity_times_mean_free_path_along_worst_axis_1e-16_ohm_m2": 23.7, "spin_polarisation_of_current_percent": -10}, "ground_state": {"method": "r²SCAN", "program": "dft", "energy_above_hull_meV_per_atom": 25, "magnetic_order": "ferrimagnetic"}, "notes_on_the_results": {"notes": ["The plasma frequency is 1.90 eV in the ab plane and 1.98 along c, with a root mean square of 1.93.", "The resistivity times λ is 23.7 × 10⁻¹⁶ Ω m² in the ab plane and 21.4 along c, with a harmonic mean of 22.9.", "The mean plasma frequency is 1.30 eV for the majority spin and 1.43 eV for the minority spin, which add in squares. In these sums the two spins have 0.44 and 0.36 states per eV and atom, with root-mean-square velocities of 1.42 and 1.72 × 10⁵ m/s. With one relaxation time, the current's spin polarisation is 10%, in favour of the minority spin."]}, "run_times": {"this_property": ["r²SCAN single point with band energies, 5 runs (12 atoms, 800 k-points, spin-polarised): from 36 s (bands at 173 k-points) to 86 s (bands at 320 k-points) on 16 vCPUs (AMD EPYC), summing to 5.0 min.", "BoltzTraP2, band interpolation and Boltzmann transport, 3 runs (12 atoms, 16 bands): from 5 s (54 irreducible k-points) to 6 s (348 irreducible k-points) on 4 vCPUs (AMD EPYC), summing to 16 s.", "Together these used 81 vCPU-minutes."]}}